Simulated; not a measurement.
{"formula": "W2PdPt3", "space_group": "Pmm2", "property": "Bader charges", "method": {"name": "r²SCAN, with Bader's analysis of the density", "program": "our DFT code", "known_error": "In our tests on over 100 crystals, our DFT code's and VASP's mean charges of an element differed by 0.01 e in the median, and by about 0.3 e at most, in perchlorates, where our DFT code's match a calculation with all the electrons."}, "notes": ["Sites are numbered by element in the order of the structure's list, and are given only where an element's atoms differ by 0.05 e or more.", "A Bader charge is not an oxidation state: in a salt it's usually smaller, and in an alloy it also counts how the atoms share the space.", "Our own script averages the atoms' charges, and gives any maximum of the density on a bond between two like atoms of a non-metal or metalloid to those atoms.", "Electrons between the atoms, as in an electride, count as an atom's unless the density has a maximum there.", "The values leave out spin–orbit coupling."], "structure": {"cell": {"a": 2.769, "b": 3.952, "c": 8.269}, "sites": [["W", "1a", 0, 0, 0], ["W", "1d", 0.5, 0.5, 0.4995], ["Pd", "1a", 0, 0, 0.6657], ["Pt", "1a", 0, 0, 0.3402], ["Pt", "1d", 0.5, 0.5, 0.1627], ["Pt", "1d", 0.5, 0.5, 0.8335]], "relaxed_in": "r²SCAN", "starting_structure": "a calculated one from the Open Quantum Materials Database"}, "values": {"mean_charges_e": {"W": 1.12, "Pd": -0.32, "Pt": -0.64}, "charges_of_unlike_sites_e": {"W1": 1.15, "W2": 1.08, "Pt1": -0.63, "Pt2": -0.6, "Pt3": -0.68}, "mean_basin_volumes_Å3": {"W": 13.3, "Pd": 14.5, "Pt": 16.5}}, "ground_state": {"method": "r²SCAN", "program": "our DFT code", "energy_above_hull_meV_per_atom": 0, "magnetic_order": "none"}, "run_times": {"this_property": ["Our DFT code, r²SCAN single point with Bader charges (6 atoms, 936 k-points): 32 s on 4 vCPUs (AMD EPYC)."]}}